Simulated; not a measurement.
{"formula": "Ca2PtSn3", "space_group": "Cm", "property": "optical response and colour of a metal", "method": {"name": "r²SCAN", "program": "dft", "known_error": "In our tests on 21 metals, its reflectance near 633 nm missed the measured one by 4 percentage points in the median, but by 19 to 28 in copper, TiN and AuAl₂, and in an earlier test by 38 in VN."}, "notes": ["The spectrum is that of independent particles, without local fields or spin–orbit coupling. The free electrons' damping isn't calculated, but taken as 0.1 eV. The transitions between bands are smeared by 0.1 eV, and their lifetimes, which would smooth peaks and dips, are left out.", "A reflectance is a flat surface's at normal incidence, and the colour is that of its mirror reflection in daylight. They and ε are means over polarisations. The film is free-standing and has that mean ε, and the sunlight is AM1.5G. The sphere is far smaller than the wavelength, and a value for a range is a mean over photon energy. The dip is the lowest clear local minimum from 390 to 750 nm, and its place is only rough.", "The lowest plasmon is taken as the first energy at which ε₁ rises through zero with an ε₂ under 2, or under 5 if that zero is sharp. The strongest peak of energy loss can lie far higher. Over 8 eV ε₁ often grazes zero, so the plasmon can be many eV wide, and another zero could have counted. Its energy hasn't been tested against measurement."], "structure": {"cell": {"a": 10.955, "b": 4.852, "c": 7.659, "beta": 131.95}, "sites": [["Ca", "2a", 0, 0, 0], ["Ca", "2a", 0.1089, 0, 0.6068], ["Pt", "2a", 0.3668, 0, 0.5627], ["Sn", "2a", 0.3801, 0, 0.2157], ["Sn", "2a", 0.6796, 0, 0.9569], ["Sn", "2a", 0.7256, 0, 0.4077]], "relaxed_in": "r²SCAN", "starting_structure": "a calculated one from the Alexandria database"}, "values": {"unscreened_plasma_energy_of_free_electrons_eV": 3.11, "least_unscreened_plasma_energy_over_polarisations_eV": 2.61, "polarisation_of_plasmon_and_onset": "in the direction in which the crystal conducts best", "lowest_plasmon_eV": 12.84, "interband_onset_eV": null, "reflectance_percent": {"450 nm": 54, "550 nm": 54, "633 nm": 55, "650 nm": 54}, "permittivity_at_633_nm": {"ε1": 2.2, "ε2": 23}, "dip_in_reflectance": {"wavelength_nm": 740, "reflectance_percent": 52}, "interband_ε2": {"0.5 eV": 35, "0.75 eV": 38, "1 eV": 32, "1.25 eV": 27, "1.5 eV": 23, "2 eV": 23, "3 eV": 15, "5 eV": 6.1}, "colour_CIELAB": {"L*": 79, "a*": 0, "b*": 0, "C*": 0}, "sunlight_absorbed_by_an_opaque_piece_percent": 44, "daylight_through_a_10_nm_film_percent": 21, "width_of_hyperbolic_range_eV": 0.0, "absorption_of_a_small_sphere_in_water_um2_per_um3": {"400 to 700 nm": 14, "700 to 1350 nm": 5.2}, "mean_interband_ε2_from_800_to_2500_nm": 31}, "ground_state": {"method": "r²SCAN", "program": "dft", "energy_above_hull_meV_per_atom": 66, "magnetic_order": "none"}, "notes_on_the_results": {"notes": ["The free electrons' plasma energy is 3.11 eV (3.5 along b, 3.1 at 54° from c and 2.6 at 12° from a). The plasmon is given for light polarised in the direction in which the crystal conducts best. That polarisation's ε₁ first rises through zero at 1.59 eV, but with an ε₂ of 19 that is too damped to count as a plasmon. The lowest zero that is sharp, or has little loss, is the plasmon at 12.84 eV.", "For light polarised in the direction in which the crystal conducts best, the ε₂ of the transitions between bands is already over 1 at 0.3 eV, the lowest energy that is looked at, so no onset is given. A clear window, in which it stays under 1 just above the plasmon, is looked for only where the plasmon lies under 5 eV.", "At 633 nm, by axis, ε is −2.3 + 25i at 24° from a, 3.3 + 18i along b and 5.5 + 26i at 18° from c. Depending on the polarisation, the reflectance runs from 50 to 59%, a contrast of 10 points by the unrounded values.", "The absorption of a small sphere of it in water has no strong, clear peak between 0.5 and 5 eV, but rises to 87 μm² per μm³ by 5 eV. The sphere's plasmon needs ε₁ near −3.5 and a small ε₂.", "From 0.38 eV to 1.58 eV, ε₁ is negative for one polarisation and positive for another, and that is the widest of several such stretches. But to count as hyperbolic it has to be larger in size than ε₂ in both, and no such range is 0.05 eV wide. Within that stretch it comes nearest at 0.49 eV, where ε is −23 + 56i along b and 15 + 34i at 8° from a."]}, "run_times": {"this_property": ["r²SCAN single point with independent-particle optics (6 atoms, 384 k-points, 96-point k-mesh for the optics, 99 bands, k·p interpolation between the k-points): 1.9 min on 4 vCPUs (AMD EPYC)."]}}